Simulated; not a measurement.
{"conductor": "Mo (bcc)", "grain_boundary": "asymmetric 61.9° boundary (1 -5 5)/(-7 -1 1) (Σ17)", "guest": "O", "series": ["One O atom in each repeat of the asymmetric 61.9° boundary (1 -5 5)/(-7 -1 1) (Σ17) of Mo (bcc)"], "method_of_the_energies": "Plane-wave PAW DFT in our DFT code, at 0 K, without vibrations or spin–orbit coupling. The periodic cell has 276 atoms, and two boundaries about 15 Å apart, which an inversion makes alike. r²SCAN relaxed its atoms (to 0.015 eV/Å, on a coarser mesh, and without the program's test for saddles) and its third vector. The energies are single points on a mesh of 14 k-points in the whole zone, in a single layer along the normal, with a Gaussian smearing of 0.15 eV extrapolated to none, and with the search for lower electronic states on. Those in PBEsol and RPBE are on r²SCAN's structures, scaled evenly to each method's own bulk volume. The plane waves fade out smoothly around 540 eV in r²SCAN, 510 eV in PBEsol and 510 eV in RPBE. The segregation energy is the cost of moving the guest to the boundary from the perfect crystal, so a negative one favours the boundary. In the perfect crystal the guest has the lowest of 3 forms that r²SCAN relaxed, in holes that a learned potential proposed or in an atom's place. That cell is fixed, and has 144 sites and 64 k-points. Any of the host's atoms that are gained or lost count at the bulk's energy. The clean boundary has the same cutoffs and k-points.", "method_of_the_resistance": "Landauer transmission at zero bias between two semi-infinite perfect crystals, from plane-wave PAW DFT in our DFT code, in r²SCAN, PBEsol and LAK (the meta-GGA of Lebeda, Aschebrock and Kümmel), all on one structure. The junction's potential comes from a slab of 411 atoms, with about 15 Å or more of each crystal, k-points that span 38 Å or more, a Gaussian smearing of 0.1 eV and no search for lower electronic states. Each crystal's potential comes from a bulk run of its own. The plane waves fade out smoothly around 540 eV in r²SCAN, 510 eV in PBEsol and 570 eV in LAK. The conductance per area, G, is averaged over the electrons' energies at 300 K, with the atoms at rest, and is summed over 38 inequivalent k-points in r²SCAN, on a fixed mesh of 12×6. With G₁ and G₂ the perfect crystals' ballistic conductances, the specific resistance is 1/G − (1/G₁ + 1/G₂)/2, a formula that takes the arriving electrons' directions to be randomised. 1 fΩ m² is 10⁻¹⁵ Ω m². The junction is one boundary of the periodic cell, cut midway to the next on each side, and not relaxed again. The program's second, refined self-consistent run was left out.", "structure_found_by": "The clean boundary is the lowest that r²SCAN relaxed after a search on learned potentials. The learned potential PET-MAD relaxed one O atom in each of 236 of the boundary's holes, which gave 60 unlike sites that lie within 4 Å of its plane and beside a disturbed atom. This series takes that potential's three lowest, and others spread evenly over its ranks. This one was number 38 from the lowest, and r²SCAN relaxed it, with no annealing. The guests repeat with the cell.", "tests": "For three lone O and C atoms at such boundaries in Ru and Cu, finer meshes at the boundary changed the segregation energy by at most 0.025 eV (2.5%). A finer sum over k-points, with 15 Å of each crystal in place of 11, changed the added resistance by at most 3% of itself. Thicker grains weren't tested with a guest. Without one, grains about 1.7 times as thick changed the resistance by 7% in MoSi2, by 4% in Cu and by under 2% in seven other conductors. On 15 ordered grain boundaries in 11 conductors, 25 Å of each crystal in the slab changed the resistance by at most 0.5%. As a second code, SIESTA with TBtrans repeated 21 of our smaller general boundaries and faults in PBEsol, on the same structures and by the same formula. Of those, 9 had guests, and all were drawn at random. Our DFT code's whole resistance differed from SIESTA's by a median 0.9%, and by at most 19%.", "lab_check": "We found no usable measurement of what a known amount of an impurity adds to a boundary's resistance. On elemental metals' clean boundaries this method missed its lab check, as in earlier studies, since real polycrystals resisted up to several times as much. These energies haven't been compared with measurements.", "geometry": {"chosen": "At random, from the boundaries with unlike planes on the two sides that fit a small periodic cell, are turned by over 15° and lie over 10° from a symmetric one, leaving out those near Σ3 to Σ11. It stands for a general boundary, but isn't a draw from a real film's.", "lower grain": {"plane": "(1 -5 5)", "along_x": "[0 -1 -1]"}, "upper grain": {"plane": "(-7 -1 1)", "along_x": "[0 -1 -1]"}, "disorientation_deg": 61.9, "that_smallest_equivalent_rotation's_axis_from_the_boundary's_normal_deg": 37, "sigma": 17, "largest_strain_of_either_grain_in_the_plane_percent": 0.0, "r²SCAN_lattice_constants_A": [3.151, 3.151, 3.151]}, "doubts": ["Some of these results are doubtful; see the notes after them."], "guests_per_nm2": 0.71, "segregation_energy_eV": {"r²SCAN": -0.76, "PBEsol": -0.75, "RPBE": -0.7}, "resistance": {"r²SCAN": {"specific_resistance_fOhm_m2": 0.991, "conductance_per_fOhm_m2": 0.5485, "perfect_crystal's_ballistic_conductance_per_fOhm_m2": {"lower grain": 1.17, "upper grain": 1.24}, "percent_of_channels_reflected": {"lower grain": 53.1, "upper grain": 55.7}, "percent_that_must_reflect_for_want_of_a_channel_at_the_same_wavevector_of_this_cell": {"lower grain": 4.0, "upper grain": 9.0}, "change_in_the_resistance_on_every_other_k_point_percent": 0.6}, "PBEsol": {"specific_resistance_fOhm_m2": 0.936, "conductance_per_fOhm_m2": 0.5746, "perfect_crystal's_ballistic_conductance_per_fOhm_m2": {"lower grain": 1.21, "upper grain": 1.28}, "percent_of_channels_reflected": {"lower grain": 52.6, "upper grain": 55.0}, "percent_that_must_reflect_for_want_of_a_channel_at_the_same_wavevector_of_this_cell": {"lower grain": 4.0, "upper grain": 9.0}, "change_in_the_resistance_on_every_other_k_point_percent": 0.3}, "LAK": {"specific_resistance_fOhm_m2": 1.07, "conductance_per_fOhm_m2": 0.5196, "perfect_crystal's_ballistic_conductance_per_fOhm_m2": {"lower grain": 1.13, "upper grain": 1.2}, "percent_of_channels_reflected": {"lower grain": 54.0, "upper grain": 56.7}, "percent_that_must_reflect_for_want_of_a_channel_at_the_same_wavevector_of_this_cell": {"lower grain": 4.0, "upper grain": 10.0}, "change_in_the_resistance_on_every_other_k_point_percent": 1.0}}, "its_range_across_methods_as_percent_of_their_mean": 13.0, "resistivity_that_one_such_boundary_across_a_line_every_10_nm_would_add_uOhm_cm": {"r²SCAN": 9.91, "PBEsol": 9.36, "LAK": 10.7}, "the_clean_boundary": {"r²SCAN_energy_J_m2": 1.98, "specific_resistance_fOhm_m2": {"r²SCAN": 0.952, "PBEsol": 0.899, "LAK": 1.02}}, "added_resistance": {"fOhm_m2": {"r²SCAN": 0.039, "PBEsol": 0.037, "LAK": 0.041}, "as_percent_of_the_clean": {"r²SCAN": 4.1, "PBEsol": 4.2, "LAK": 4.0}, "agreement": "Every method has the resistance rise.", "fOhm_m2_on_every_other_k_point": {"r²SCAN": 0.044, "PBEsol": 0.043, "LAK": 0.037}}, "the_boundary": {"about": "In r²SCAN, against the perfect crystal with as many atoms. An atom is disturbed if its dozen or so nearest neighbours lie, as a root mean square, over 0.27 Å from their places on either side. Those counts, the distances and the holes are of the host's atoms alone. A guest's neighbours reach to 1.25 times its shortest bond to another element, allowing for the atoms' sizes.", "guests": [{"height_over_the_boundary's_plane_A": 3.7, "neighbours_A": [["Mo", 2.0], ["Mo", 2.02], ["Mo", 2.21], ["Mo", 2.21], ["Mo", 2.22], ["Mo", 2.23]], "Voronoi_volume_A3": 9.9, "Bader_charge_e": -1.29}], "the_guest_in_the_bulk": {"sort": "an added atom", "neighbours_A": [["Mo", 1.94], ["Mo", 1.94], ["Mo", 2.12], ["Mo", 2.2], ["Mo", 2.28], ["Mo", 2.42]], "Voronoi_volume_A3": 9.8, "Bader_charge_e": -1.28}, "farthest_that_a_host_atom_moved_A": 0.58, "with_the_guests": {"repeat's_area_A2": 141.8, "excess_volume_A3_per_A2": 0.29, "disturbed_atoms_per_nm2": 30.3, "thickness_of_their_layer_A": 8.0, "change_in_pairs_within_3.8_A_per_nm2": {"Mo–Mo": -14.1}, "shortest_distances_A": {"Mo–Mo": {"here": 2.4, "in_the_bulk": 2.73}}, "roomiest_hole's_distance_to_its_atoms_A": {"here": 2.17, "in_the_bulk": 1.76}}, "clean": {"repeat's_area_A2": 141.8, "excess_volume_A3_per_A2": 0.24, "disturbed_atoms_per_nm2": 29.6, "thickness_of_their_layer_A": 5.2, "change_in_pairs_within_3.8_A_per_nm2": {"Mo–Mo": -5.6}, "shortest_distances_A": {"Mo–Mo": {"here": 2.39, "in_the_bulk": 2.73}}, "roomiest_hole's_distance_to_its_atoms_A": {"here": 2.19, "in_the_bulk": 1.76}}}, "structure": {"repeat_in_the_plane_A": [[8.9117, 0.0, 0.0], [2.2279, 15.9106, 0.0]], "lower_crystal": {"fills_the_heights_below_A": -0.11, "vectors_A": [[-4.4558, 0.0, 0.0], [-2.2279, -15.9106, 0.0], [2.2279, 1.5599, 0.2206]], "atoms_A": [["Mo", 7.798, 7.955, 0.0]]}, "atoms_between_A": [["Mo", 3.342, 7.955, -0.001], ["Mo", 7.797, 7.955, 0.001], ["Mo", 5.569, 9.512, 0.23], ["Mo", 10.025, 9.512, 0.231], ["Mo", 3.342, 11.069, 0.457], ["Mo", 7.798, 11.069, 0.456], ["Mo", 10.025, 12.627, 0.686], ["Mo", 5.569, 12.627, 0.687], ["Mo", 3.341, 14.188, 0.896], ["Mo", 7.796, 14.188, 0.897], ["Mo", 10.026, 15.752, 1.095], ["Mo", 5.569, 15.753, 1.096], ["Mo", 1.115, 1.414, 1.298], ["Mo", 5.571, 1.414, 1.299], ["Mo", 7.798, 2.983, 1.517], ["Mo", 3.342, 2.984, 1.517], ["Mo", 5.569, 4.544, 1.755], ["Mo", 1.113, 4.544, 1.754], ["Mo", 7.799, 6.09, 1.993], ["Mo", 3.341, 6.09, 1.993], ["Mo", 5.57, 7.641, 2.227], ["Mo", 1.114, 7.642, 2.227], ["Mo", 7.797, 9.201, 2.434], ["Mo", 3.343, 9.201, 2.435], ["Mo", 5.57, 10.757, 2.668], ["Mo", 10.026, 10.758, 2.669], ["Mo", 3.341, 12.313, 2.902], ["Mo", 7.797, 12.313, 2.902], ["Mo", 10.025, 13.869, 3.105], ["Mo", 5.569, 13.869, 3.105], ["Mo", 7.798, 15.435, 3.283], ["Mo", 3.342, 15.436, 3.284], ["Mo", 7.799, 1.105, 3.472], ["Mo", 3.342, 1.106, 3.472], ["Mo", 5.569, 2.68, 3.698], ["Mo", 1.114, 2.683, 3.699], ["Mo", 3.342, 4.242, 3.969], ["Mo", 7.796, 4.243, 3.969], ["Mo", 5.57, 5.785, 4.254], ["Mo", 1.115, 5.784, 4.254], ["Mo", 7.796, 7.309, 4.427], ["Mo", 3.344, 7.309, 4.427], ["Mo", 10.025, 8.889, 4.631], ["Mo", 5.569, 8.885, 4.639], ["Mo", 3.343, 10.472, 4.856], ["Mo", 7.796, 10.472, 4.855], ["Mo", 5.569, 12.023, 5.143], ["Mo", 10.026, 12.024, 5.145], ["Mo", 3.342, 13.573, 5.351], ["Mo", 7.798, 13.572, 5.351], ["Mo", 5.57, 15.134, 5.469], ["Mo", 10.025, 15.133, 5.47], ["Mo", 5.57, 0.794, 5.609], ["Mo", 1.115, 0.798, 5.611], ["Mo", 7.8, 2.394, 5.848], ["Mo", 3.339, 2.395, 5.849], ["Mo", 1.113, 3.95, 6.173], ["Mo", 5.568, 3.94, 6.175], ["Mo", 7.791, 5.462, 6.567], ["Mo", 3.348, 5.463, 6.568], ["Mo", 7.797, 8.469, 6.637], ["Mo", 3.341, 8.47, 6.639], ["Mo", 1.113, 6.963, 6.842], ["Mo", 5.569, 6.967, 6.894], ["Mo", 10.024, 10.092, 7.051], ["Mo", 5.569, 10.099, 7.06], ["Mo", 7.797, 11.725, 7.385], ["Mo", 3.34, 11.725, 7.385], ["Mo", 5.568, 13.367, 7.617], ["Mo", 10.025, 13.367, 7.618], ["Mo", 3.343, 14.958, 7.701], ["Mo", 7.799, 14.952, 7.702], ["Mo", 3.342, 0.583, 7.731], ["Mo", 7.8, 0.583, 7.732], ["Mo", 5.569, 1.979, 7.92], ["Mo", 1.113, 2.002, 7.932], ["Mo", 7.836, 3.459, 8.393], ["Mo", 3.302, 3.459, 8.394], ["Mo", 5.57, 4.823, 8.759], ["Mo", 1.113, 4.983, 8.833], ["Mo", 7.806, 9.319, 8.881], ["Mo", 3.331, 9.322, 8.882], ["Mo", 10.024, 11.342, 9.325], ["Mo", 5.568, 11.361, 9.33], ["Mo", 7.834, 6.63, 9.359], ["Mo", 3.3, 6.631, 9.36], ["Mo", 3.338, 13.384, 9.691], ["Mo", 7.797, 13.385, 9.694], ["Mo", 10.021, 15.53, 10.018], ["Mo", 5.564, 15.531, 10.02], ["Mo", 10.023, 8.789, 10.175], ["Mo", 5.568, 8.868, 10.182], ["Mo", 1.11, 2.126, 10.429], ["Mo", 5.563, 2.102, 10.433], ["Mo", 5.565, 6.437, 10.704], ["Mo", 7.8, 11.025, 10.779], ["Mo", 3.334, 11.025, 10.779], ["Mo", 7.804, 4.252, 10.836], ["Mo", 3.328, 4.253, 10.836], ["Mo", 10.024, 13.19, 11.18], ["Mo", 5.566, 13.196, 11.181], ["Mo", 1.109, 6.373, 11.236], ["Mo", 3.338, 15.403, 11.494], ["Mo", 7.795, 15.399, 11.494], ["Mo", 7.8, 8.503, 11.752], ["Mo", 3.33, 8.502, 11.753], ["Mo", 7.793, 1.689, 11.87], ["Mo", 3.339, 1.688, 11.871], ["Mo", 10.022, 10.673, 12.293], ["Mo", 5.565, 10.671, 12.305], ["Mo", 5.564, 3.886, 12.311], ["Mo", 1.109, 3.884, 12.329], ["O", 5.566, 6.064, 12.67], ["Mo", 7.777, 6.048, 12.743], ["Mo", 3.35, 6.048, 12.743], ["Mo", 3.34, 12.886, 12.743], ["Mo", 7.791, 12.884, 12.743], ["Mo", 10.017, 15.091, 13.1], ["Mo", 5.569, 15.094, 13.103], ["Mo", 10.02, 8.204, 13.217], ["Mo", 5.564, 8.202, 13.293], ["Mo", 1.107, 1.362, 13.46], ["Mo", 5.565, 1.369, 13.46], ["Mo", 7.792, 10.372, 13.801], ["Mo", 3.337, 10.371, 13.801], ["Mo", 7.797, 3.537, 13.923], ["Mo", 3.331, 3.536, 13.924], ["Mo", 5.563, 12.572, 14.248], ["Mo", 10.02, 12.577, 14.248], ["Mo", 1.109, 5.725, 14.32], ["Mo", 3.337, 14.779, 14.606], ["Mo", 7.791, 14.777, 14.61], ["Mo", 5.565, 5.685, 14.658], ["Mo", 7.786, 7.89, 14.872], ["Mo", 3.344, 7.891, 14.873], ["Mo", 7.795, 1.058, 14.987], ["Mo", 3.332, 1.06, 14.988], ["Mo", 10.02, 10.074, 15.343], ["Mo", 5.565, 10.055, 15.363]], "upper_crystal": {"fills_the_heights_above_A": 15.404, "vectors_A": [[-4.4558, 0.0, 0.0], [2.228, -15.9106, 0.0], [0.0, -6.8634, 0.2206]], "atoms_A": [["Mo", 10.02, 3.219, 15.515]]}}, "notes_on_the_results": {"doubts": ["Atoms in the middle between the two boundaries lie up to 0.2 Å from the crystal's sites, so the junction is strained where it meets the perfect crystals, and a longer cell may give other values."]}, "run_times": ["relaxations of the guest in the boundary's holes, on the learned potential PET-MAD (276 atoms): 1,483 s on 32 vCPUs (AMD EPYC).", "r²SCAN relaxation of the boundary with its guest, in our DFT code (276 atoms): 24 s on one H200.", "r²SCAN single points of the grains' perfect crystals, in our DFT code (1 atoms): 9 s on one H200.", "r²SCAN relaxation of the clean boundary, in our DFT code (274 atoms): 12 s on one H200.", "relaxations of the guest in the perfect crystal's holes, on the learned potential PET-MAD (145 atoms): 72 s on 32 vCPUs (AMD EPYC).", "r²SCAN relaxation of the guest in the perfect crystal, in our DFT code, 3 runs (144 to 145 atoms): 22 to 33 s each on one H200.", "r²SCAN single point of the perfect supercell, in our DFT code, 2 runs (144 atoms): 8 to 79 s each on one H200.", "r²SCAN single point of the guest in the perfect crystal, in our DFT code (145 atoms): 90 s on one H200.", "PBEsol relaxation of the bulk, in our DFT code (1 atoms): 7 s on 16 vCPUs (AMD EPYC).", "PBEsol single point of the guest in the perfect crystal, in our DFT code (145 atoms): 57 s on one H200.", "PBEsol single point of the perfect supercell, in our DFT code (144 atoms): 38 s on one H200.", "RPBE relaxation of the bulk, in our DFT code (1 atoms): 9 s on 16 vCPUs (AMD EPYC).", "RPBE single point of the guest in the perfect crystal, in our DFT code (145 atoms): 58 s on one H200.", "RPBE single point of the perfect supercell, in our DFT code (144 atoms): 38 s on one H200.", "r²SCAN single point of the bicrystal with its guests, in our DFT code (276 atoms): 159 s on one H200.", "r²SCAN single points of the grains' perfect crystals, in our DFT code (1 atoms): 15 s on one H100.", "PBEsol single point of the bicrystal with its guests, in our DFT code (276 atoms): 87 s on one H200.", "PBEsol single points of the grains' perfect crystals, in our DFT code (1 atoms): 26 s on one H200.", "RPBE single point of the bicrystal with its guests, in our DFT code (276 atoms): 86 s on one H200.", "RPBE single points of the grains' perfect crystals, in our DFT code (1 atoms): 10 s on one H200.", "r²SCAN single point of the bicrystal, in our DFT code (274 atoms): 152 s on one H200.", "PBEsol single point of the bicrystal, in our DFT code (274 atoms): 77 s on one H200.", "RPBE single point of the bicrystal, in our DFT code (274 atoms): 82 s on one H200.", "r²SCAN transmission in our DFT code, 2 runs (410 to 411 atoms): 474 to 498 s each on one H200.", "PBEsol transmission in our DFT code, 2 runs (410 to 411 atoms): 422 to 430 s each on one H200.", "LAK transmission in our DFT code, 2 runs (410 to 411 atoms): 513 to 536 s each on one H200.", "r²SCAN relaxation of the boundary with its guests taken out again, in our DFT code (274 atoms): 27 s on one H200."]}